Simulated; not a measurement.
{"film": "amorphous Ga–Zn oxide (Ga:Zn = 1:2)", "defect": "one H in an oxygen vacancy", "method": "Plane-wave PAW DFT in VASP 6.6.1, with the potentials In_d, Ga_d_GW, Zn, O and H, at 450 eV, in a periodic amorphous cell of about 72 metal atoms, made self-consistent at the one k-point (¼, ¼, ¼). Each run begins with a rough one in PBEsol, which in a charged cell gives a BRMIX warning, as it starts from neutral atoms. Every run is a single point at a structure that r²SCAN relaxed in our DFT code, in a cell that a learned potential had quenched. A defect's structure is a minimum from a search about one site. It needn't be the lowest there, nor its charge the stable one. The cell has one defect for about 100 O, and a uniform background cancels any charge. Its O are matched to the perfect film's by the least movement, which also names any vacant site, and a distance from the defect is from the nearest of that site and its H. r²SCAN and LAK are meta-GGAs, and HSE06 is a screened hybrid. A hyperfine coupling, as ESR or ENDOR sees it, is between the cell's one unpaired electron and a nucleus, with the atoms at rest, scalar relativity and no spin–orbit coupling. It has an isotropic (Fermi contact) part and a dipolar one, and its principal values include both. The core's polarisation is included for O, and left out for the metals. The nuclear g-factors are 5.586 for ¹H, −0.758 for ¹⁷O, 1.231 for ¹¹⁵In, 1.344 for ⁶⁹Ga and 0.350 for ⁶⁷Zn, from PySCF's table. An atom's spin is that within its own sphere, so the atoms' spins add up to less than one, and H's small sphere holds only about 37% of a neutral H atom's. The spread is the share of the atoms over which the spin lies, by the participation ratio of their spins' sizes. The pattern's standard deviation is that in field of all the ESR lines together, resolved splittings included, from the couplings of all the cell's In, Ga and H, taken as those isotopes, over all directions, at a g of 2 and in a much greater field. It isn't one line's width, and where one nucleus gives most of it, ESR may see separate lines. In, Ga and Zn count as bonded to O within 2.65, 2.35 and 2.5 Å, and to H within 2.45, 2.2 and 2.25, and H to O within 1.3.", "film's_making": "The film is modelled by 7 cubic, periodic and stoichiometric cells of 156 atoms, with no surface and no hydrogen of their own. A learned potential cooled each from a melt, at 30 K/ps from 1,900 to 700 K, at no pressure. Most compositions were cooled more slowly, but those like this one then tend to crystallise. 1 more of this film's cells was dropped for beginning to crystallise. r²SCAN relaxed the cells to zero pressure, though a cube keeps a shear stress of about 1 GPa, and aged them: it put a vacancy (neutral, and +2) or a proton at each O, or a hydride beside each metal atom, relaxed, undid that and relaxed again, and kept any form that was over 0.04 eV lower with no O–O or metal–metal bond. A wider search can still find lower ones. A sputtered or ALD film isn't made so, and its structure may differ.", "known_errors": "Such a form is almost never the stable one, and many sites have none. Of about 2,100, 99% lay over the mean of the two neighbouring charges in HSE06, and a neutral H atom by 1.7 to 3.2 eV. In eight small radicals in r²SCAN, each element's largest principal values were on average within 3% of those of PySCF with all electrons. In another, whose spin lies in a p orbital of O, r²SCAN's isotropic part there was 50% too large, and HSE06's 4%. At a Zn with spin in its d shell, the core's term that is left out can exceed the isotropic coupling. In six defects' cells in r²SCAN, four k-points moved the largest isotropic coupling by at most 3%, though in three the gap closed, so a larger cell, which wasn't tried, might not hold the electron so. LAK's and HSE06's values are at r²SCAN's structure, and would differ at their own. No second code has repeated a film.", "lab_check": "Against the largest principal values at ten nuclei, of interstitial Zn in ZnSe, H in CaF₂, muonium in MgO and the radicals ZnH, GaO and InO, HSE06's median miss was 5%, with eight within 30%, which passes our bars of 15% and three quarters. r²SCAN's was 5%, and LAK's 6%. But the only Ga and In among them, in GaO and InO, were 46 and 68% too small in HSE06, 30 and 44% in r²SCAN, and 10 and 12% in LAK. We found no measured coupling of a vacancy, or in a film.", "series": "Hyperfine couplings: single H atoms in oxygen vacancies in amorphous Ga–Zn oxide (Ga:Zn = 1:2)", "cell": {"name": "cell 4, site 104", "atoms_with_no_defect": "Ga24 Zn48 O84", "side_Å": 12.56, "film's_density_g/cm³": 5.14}, "charge": "0", "hydrogen_is": "H on metal", "metals_about_the_vacant_site_in_the_perfect_film": "Zn4", "atoms_within_4_Å_of_the_defect_or_described_below,_by_their_numbers_in_this_cell,_xyz_in_Å": "the vacant site: 0.87 0.63 1.14; H 155: 0.00 0.00 0.00; Zn 41: 1.81 0.17 0.09; Zn 40: -0.69 0.56 1.39; Zn 62: 1.76 0.64 2.71; Zn 49: 0.66 2.81 0.15; O 89: 1.52 1.80 -1.17; O 93: -0.99 2.50 1.24; O 145: -0.86 -2.55 0.06; O 118: 0.78 2.02 3.61; O 78: 2.27 -1.57 -0.70; O 124: -1.59 -0.86 2.34; Ga 12: 0.87 -2.79 -0.47; O 122: 3.71 1.00 0.33; O 101: 2.42 -0.89 3.72; Zn 34: -0.69 -2.67 2.07; Zn 37: -0.10 3.56 2.81; O 108: 1.30 -2.83 1.75; O 87: 3.46 1.56 3.37; O 99: 1.13 4.32 1.28; Ga 18: 4.23 2.07 1.81; Zn 64: 2.06 -1.65 -2.74; O 121: 1.20 -0.12 -3.65; O 141: 0.58 -2.93 -2.43; Zn 66: 3.43 2.10 -1.36; Zn 71: 1.09 1.99 -3.13; Ga 20: -2.36 -2.99 -0.87; Ga 0: 2.81 -2.40 2.75; O 88: -3.56 -1.66 -0.42; Ga 10: 5.73 0.72 -0.12", "about_this_form": ["A wider search in r²SCAN has since found a lower form at this site and charge."], "electrons": "one more than O²⁻, OH⁻, H⁻ and H₂ need", "spin's_spread": {"r²SCAN": 0.052, "LAK": 0.051, "HSE06": 0.047}, "atom_with_the_most_spin_in_its_sphere": {"r²SCAN": "Zn 62", "LAK": "Zn 62", "HSE06": "Zn 62"}, "nuclei,_which_are_any_H_and_the_atoms_with_the_most_spin_or_contact_density": [{"nucleus": "¹H of atom 155", "neighbours_(and_how_many_O_each_metal_has)": "Zn at 1.64 Å (2 O), Zn at 1.82 Å (3 O); nearest O at 2.62 and 2.69 Å", "spin_in_s,_p_and_d": {"r²SCAN": "0.073 0.000 0.000", "LAK": "0.068 0.000 0.000", "HSE06": "0.072 0.000 0.000"}, "isotropic_coupling_MHz": {"r²SCAN": 286, "LAK": 265, "HSE06": 277}, "principal_values_MHz": {"r²SCAN": [284, 286, 289], "LAK": [263, 265, 268], "HSE06": [275, 277, 280]}}, {"nucleus": "⁶⁷Zn of atom 62", "neighbours": "O at 1.92, 1.95 and 2.04 Å; nearest metal Zn at 2.66 Å", "from_the_defect_Å": 1.81, "in_the_perfect_film": "O at 1.90, 1.92, 1.93 and 2.02 Å; nearest metal Zn at 2.87 Å", "moved_from_there_Å": 0.12, "spin_in_s,_p_and_d": {"r²SCAN": "0.081 0.074 0.000", "LAK": "0.087 0.081 -0.006", "HSE06": "0.086 0.074 0.001"}, "isotropic_coupling_MHz": {"r²SCAN": 368, "LAK": 378, "HSE06": 380}, "principal_values_MHz": {"r²SCAN": [354, 358, 391], "LAK": [364, 368, 403], "HSE06": [366, 369, 405]}}, {"nucleus": "⁶⁷Zn of atom 41", "neighbours": "O at 1.96, 2.07 and 2.09 Å; H at 1.82 Å; nearest metal Zn at 2.66 Å", "from_the_defect_Å": 1.48, "in_the_perfect_film": "O at 1.89, 1.92, 2.02 and 2.03 Å; nearest metal Zn at 2.74 Å", "moved_from_there_Å": 0.44, "spin_in_s,_p_and_d": {"r²SCAN": "0.017 0.033 0.026", "LAK": "0.017 0.035 0.024", "HSE06": "0.019 0.036 0.022"}, "isotropic_coupling_MHz": {"r²SCAN": 76.7, "LAK": 72.3, "HSE06": 83.3}, "principal_values_MHz": {"r²SCAN": [65.3, 72.9, 92.0], "LAK": [60.8, 67.4, 88.6], "HSE06": [72.2, 78.7, 99.0]}}, {"nucleus": "¹⁷O of atom 118", "neighbours_(and_how_many_O_each_metal_has)": "Zn at 1.92 Å (3 O), Zn at 1.95 Å (4 O), Zn at 1.97 Å (4 O), Zn at 2.10 Å (4 O)", "from_the_defect_Å": 2.84, "in_the_perfect_film": "Zn at 1.93 Å (4 O), Zn at 1.95 Å (4 O), Zn at 1.95 Å (4 O), Zn at 2.07 Å (4 O)", "moved_from_there_Å": 0.09, "spin_in_s,_p_and_d": {"r²SCAN": "0.005 0.056 0.000", "LAK": "0.005 0.058 0.000", "HSE06": "0.005 0.053 0.000"}, "isotropic_coupling_MHz": {"r²SCAN": -45.5, "LAK": -46.4, "HSE06": -45.3}, "principal_values_MHz": {"r²SCAN": [-34.3, -34.4, -67.7], "LAK": [-35.6, -35.9, -67.6], "HSE06": [-34.4, -34.8, -66.8]}}, {"nucleus": "¹⁷O of atom 122", "neighbours_(and_how_many_O_each_metal_has)": "Ga at 1.90 Å (4 O), Zn at 2.04 Å (4 O), Ga at 2.08 Å (5 O), Zn at 2.09 Å (3 O)", "from_the_defect_Å": 2.98, "in_the_perfect_film": "Ga at 1.90 Å (4 O), Ga at 2.00 Å (5 O), Zn at 2.03 Å (4 O), Zn at 2.09 Å (4 O)", "moved_from_there_Å": 0.1, "spin_in_s,_p_and_d": {"r²SCAN": "0.006 0.046 0.000", "LAK": "0.006 0.046 0.000", "HSE06": "0.006 0.043 0.000"}, "isotropic_coupling_MHz": {"r²SCAN": -52.5, "LAK": -53.1, "HSE06": -51.9}, "principal_values_MHz": {"r²SCAN": [-43.5, -43.5, -70.6], "LAK": [-44.5, -44.7, -70.1], "HSE06": [-43.1, -43.3, -69.2]}}, {"nucleus": "⁶⁷Zn of atom 40", "neighbours": "O at 1.93 and 1.97 Å; H at 1.64 Å; nearest metal Zn at 2.78 Å", "from_the_defect_Å": 1.58, "in_the_perfect_film": "O at 1.87, 1.89 and 1.95 Å; nearest metal Zn at 2.85 Å", "moved_from_there_Å": 0.49, "spin_in_s,_p_and_d": {"r²SCAN": "-0.005 0.030 0.017", "LAK": "-0.007 0.029 0.017", "HSE06": "-0.005 0.033 0.015"}, "isotropic_coupling_MHz": {"r²SCAN": -26.4, "LAK": -33.0, "HSE06": -25.0}, "principal_values_MHz": {"r²SCAN": [-12.7, -30.8, -35.7], "LAK": [-19.4, -37.6, -42.0], "HSE06": [-11.2, -29.7, -34.0]}}, {"nucleus": "⁶⁹Ga of atom 10", "neighbours": "O at 1.85, 1.92, 1.94, 2.05 and 2.08 Å; nearest metal Ga at 2.79 Å", "from_the_defect_Å": 5.01, "in_the_perfect_film": "O at 1.86, 1.93, 1.96, 2.00 and 2.03 Å; nearest metal Ga at 2.79 Å", "moved_from_there_Å": 0.02, "spin_in_s,_p_and_d": {"r²SCAN": "0.002 0.002 0.001", "LAK": "0.002 0.002 0.001", "HSE06": "0.002 0.002 0.001"}, "isotropic_coupling_MHz": {"r²SCAN": 36.8, "LAK": 29.6, "HSE06": 28.2}, "principal_values_MHz": {"r²SCAN": [34.5, 35.0, 40.9], "LAK": [27.2, 27.7, 33.8], "HSE06": [26.0, 26.5, 32.2]}}], "ESR_pattern's_standard_deviation_mT": {"whole": {"r²SCAN": 5.4, "LAK": 4.9, "HSE06": 5.1}, "without_the_nucleus_that_adds_most": {"r²SCAN": 1.6, "LAK": 1.4, "HSE06": 1.3}}, "run_times": ["r²SCAN single point with spin, and hyperfine couplings, in VASP (156 atoms): 1,282 s on 16 vCPUs (AMD EPYC).", "LAK single point with spin, and hyperfine couplings, in VASP (156 atoms): 1,837 s on 16 vCPUs (AMD EPYC).", "HSE06 single point with spin, and hyperfine couplings, in VASP (156 atoms): 3,134 s on 32 vCPUs (AMD EPYC)."]}